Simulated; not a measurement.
{"formula": "Rb6VCl8", "space_group": "Fm-3m", "property": "Bader charges", "method": {"name": "r²SCAN+U+rVV10 (U = 1 eV on V), with Bader's analysis of the density", "program": "our DFT code", "known_error": "In our tests on over 100 crystals, our DFT code's and VASP's mean charges of an element differed by 0.01 e in the median, and by about 0.3 e at most, in perchlorates, where our DFT code's match a calculation with all the electrons."}, "notes": ["A Bader charge is not an oxidation state: in a salt it's usually smaller, and in an alloy it also counts how the atoms share the space.", "Our own script averages the atoms' charges, and gives any maximum of the density on a bond between two like atoms of a non-metal or metalloid to those atoms.", "The remaining notes are on the crystal's structure and ground state.", "In our tests on five chlorides and bromides, the gap in r²SCAN with a U was up to 1.5 eV too narrow.", "r²SCAN+U+rVV10 can choose the wrong magnetic order, or give one to a crystal that really has none."], "caution": "The crystal's structure or ground state is in some doubt; see the notes after the results.", "values": {"mean_charges_e": {"Rb": 0.86, "V": 1.46, "Cl": -0.82}, "mean_basin_volumes_Å3": {"Rb": 28.0, "V": 12.1, "Cl": 35.3}}, "structure": {"cell": {"a": 12.825}, "sites": [["Rb", "24d", 0, 0.25, 0.25], ["V", "4a", 0, 0, 0], ["Cl", "8c", 0.25, 0.25, 0.25], ["Cl", "24e", 0.1997, 0, 0]], "relaxed_in": "r²SCAN+U+rVV10 (U = 1 eV on V)", "starting_structure": "a guess, made by putting other elements into another crystal's structure, and relaxing or resizing it with learned potentials"}, "ground_state": {"method": "r²SCAN+U+rVV10", "program": "our DFT code", "energy_above_hull_meV_per_atom": 42, "magnetic_order": "ferromagnetic", "kind_of_order_is_decided_in_this_method": false}, "notes_on_the_results": {"notes": ["The basins leave out 12% of the cell, where the density is under 0.001 electrons per bohr³.", "The remaining notes are on the crystal's structure and ground state.", "The magnetic order is undecided, since the lowest states are too close to rank with confidence. The spins lie 9.1 Å or more apart and hardly couple, so they would be paramagnetic at all but the lowest temperatures."]}, "run_times": {"this_property": ["Our DFT code, r²SCAN+U+rVV10 single point with Bader charges (15 atoms, 4×4×4 k-mesh, spin-polarised): 72 s on 4 vCPUs (Intel Xeon)."]}}